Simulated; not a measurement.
{"formula": "PdO2", "space_group": "Pnnm", "property": "Seebeck coefficient against doping and temperature", "of": {"carriers": "electrons"}, "method": {"name": "Boltzmann equation at a constant relaxation time, on HSE06's bands with spin–orbit coupling", "program": "The DFT code and BoltzTraP2 26.3.1", "known_error": "In our tests on 16 doped crystals with gaps under 1 eV in r²SCAN, it missed 66 measured coefficients by 20 μV/K in the median, and nine in ten by under 70. Our tests had bands that were fitted to HSE06's levels at fewer k-points."}, "notes": ["Each mass is that of one parabolic band with as many electrons and the same conductivity or Seebeck coefficient. Those are of the electrons alone, and count the undoped crystal's own among them.", "The values without an axis are for grains of all orientations side by side.", "While one sign of carrier conducts, the coefficient depends on how the relaxation time changes with energy, and not on its length. The second set of values has scattering in proportion to the density of states, which in doped crystals missed measurements by more, nearly always falling short, and sometimes had the wrong sign.", "Doping only moves the Fermi level in the static crystal's bands, which is crude at 10²¹ per cm³. Phonon drag and polarons are left out, and whether the crystal can be so doped or so heated isn't calculated."], "caution": "Some of these results are doubtful; see the notes after them.", "values": {"net_doping_per_cm3": [1e+18, 1e+19, 1e+20, 1e+21], "seebeck_coefficient_microvolt_per_K": {"300 K": [-605, -411, -243, -109], "600 K": [-747, -549, -354, -175], "900 K": [-795, -606, -408, -218]}, "seebeck_coefficient_with_scattering_by_density_of_states_microvolt_per_K": {"300 K": [-469, -274, -103, -75], "600 K": [-625, -428, -242, -123], "900 K": [-712, -519, -327, -167]}, "seebeck_coefficient_by_axis_microvolt_per_K": {"a": {"300 K": [-641, -446, -270, -114], "600 K": [-761, -563, -367, -180], "900 K": [-805, -613, -415, -222]}, "b": {"300 K": [-588, -394, -228, -101], "600 K": [-732, -534, -340, -165], "900 K": [-780, -593, -396, -208]}, "c": {"300 K": [-606, -412, -246, -116], "600 K": [-756, -558, -364, -185], "900 K": [-807, -618, -420, -229]}}, "conductivity_over_relaxation_time_1e18_per_ohm_m_s": {"300 K": [0.026, 0.26, 2.4, 23], "600 K": [0.024, 0.24, 2.3, 23], "900 K": [0.024, 0.23, 2.3, 23]}, "conductivity_over_relaxation_time_by_axis_1e18_per_ohm_m_s": {"a": {"300 K": [0.019, 0.2, 2.0, 22], "600 K": [0.022, 0.22, 2.2, 23], "900 K": [0.023, 0.23, 2.3, 23]}, "b": {"300 K": [0.041, 0.4, 3.6, 30], "600 K": [0.032, 0.32, 3.2, 30], "900 K": [0.03, 0.3, 3.0, 29]}, "c": {"300 K": [0.018, 0.18, 1.7, 16], "600 K": [0.017, 0.17, 1.7, 17], "900 K": [0.018, 0.18, 1.8, 18]}}, "undoped_seebeck_coefficient_microvolt_per_K": {"600 K": -440, "900 K": -410}, "undoped_seebeck_coefficient_with_scattering_by_density_of_states_microvolt_per_K": {"600 K": -652, "900 K": -579}, "undoped_seebeck_coefficient_by_axis_microvolt_per_K": {"a": {"600 K": -685, "900 K": -569}, "b": {"600 K": -290, "900 K": -291}, "c": {"600 K": -472, "900 K": -445}}, "undoped_conductivity_over_relaxation_time_1e18_per_ohm_m_s": {"600 K": 1.5e-05, "900 K": 0.0034}, "undoped_conductivity_over_relaxation_time_by_axis_1e18_per_ohm_m_s": {"a": {"600 K": 1.2e-05, "900 K": 0.0029}, "b": {"600 K": 2.2e-05, "900 K": 0.0047}, "c": {"600 K": 1.1e-05, "900 K": 0.0025}}, "undoped_carriers_of_each_sign_per_cm3": {"600 K": 420000000000000.0, "900 K": 1e+17}, "fermi_level_above_the_conduction_band_bottom_eV": {"300 K": [-0.1, -0.04, 0.03, 0.13], "600 K": [-0.28, -0.16, -0.04, 0.11], "900 K": [-0.49, -0.31, -0.13, 0.07]}, "conductivity_mass_in_electron_masses": {"300 K": [1.1, 1.1, 1.2, 1.2], "600 K": [1.2, 1.2, 1.2, 1.2], "900 K": [1.2, 1.2, 1.2, 1.2]}, "seebeck_mass_in_electron_masses": {"300 K": [2.4, 2.4, 3.0, 4.0], "600 K": [3.6, 3.6, 3.6, 3.8], "900 K": [3.7, 3.7, 3.7, 3.7]}, "highest_power_factor_over_relaxation_time_1e10_W_per_m_K2_s": {"300 K": 27, "600 K": 71, "900 K": 110}, "doping_at_that_power_factor_per_cm3": {"300 K": 9e+20, "600 K": 1e+21, "900 K": 1e+21}, "seebeck_coefficient_at_that_power_factor_microvolt_per_K": {"300 K": -118, "600 K": -175, "900 K": -218}, "gap_of_these_bands_eV": 1.41}, "structure": {"cell": {"a": 4.499, "b": 4.507, "c": 3.092}, "sites": [["Pd", "2a", 0, 0, 0], ["O", "4g", 0.3599, 0.2576, 0]], "relaxed_in": "r²SCAN", "starting_structure": "a calculated one from the Open Quantum Materials Database"}, "ground_state": {"method": "r²SCAN", "program": "dft", "energy_above_hull_meV_per_atom": 0, "magnetic_order": "none"}, "notes_on_the_results": {"notes": ["HSE06's levels were calculated at every k-point. A rough fit to them, from r²SCAN's bands, served only to choose the first of those k-points.", "The bands have a gap of 1.41 eV, against a gap of 0.44 eV in r²SCAN with spin–orbit coupling.", "Within 0.3 eV of their bottom, the conduction bands have minima at Γ (one valley), at the zone-boundary point k = (0, 0.5, 0.5) (one valley, 0.06 eV higher) and at the zone-boundary point k = (0, 0.5, 0.5) (one valley, 0.08 eV higher). Here k is in the reciprocal axes of the conventional cell. Valleys with a barrier of under 15 meV between them count as one. Where two bands cross, the interpolation can make the crossing look like a valley.", "The sums count the calculated bands' states within 1.2 eV of the band edges, with BoltzTraP2's limit on the Fermi function's argument (fd._FD_XMAX) set to 60. For the second set, our script finds the mean squared velocity at each energy in bins of 0.005 meV, on up to eight randomly shifted k-meshes.", "BoltzTraP2 interpolated the bands from 470 k-points that symmetry leaves distinct, and misses further points near the edges by about 1 meV. As a check, the sums were repeated with those further points in the interpolation, with other random shifts. That changes the given tables of Seebeck coefficients and conductivities by 2% or less, with a coefficient's size taken as at least 86 μV/K and at most 500.", "The undoped values hang on the gap, and the coefficient above all on the assumption that electrons and holes have the same relaxation time. At 600 K they hold only for a perfect crystal, since a real one's defects can outnumber so few carriers. At 300 K so few carriers cross the gap that they aren't given.", "The highest power factor is sought among the dopings of 10¹⁷ to 10²¹ per cm³ that give the coefficient the carriers' own sign, and leave the Fermi level within 0.5 eV of the gap. At 600 and 900 K it is still rising at one of those limits.", "The remaining notes are on the crystal's structure and ground state.", "In r²SCAN, a gap as narrow as this crystal's is often half the real one, or less."]}, "run_times": {"this_property": ["r²SCAN+SOC single point with band energies, 6 runs (6 atoms, 280 k-points): from 5 s (bands at 54 k-points) to 9 s (bands at 171 k-points) on 16 vCPUs (AMD EPYC), summing to 40 s.", "r²SCAN+SOC single point with band energies (6 atoms, 280 k-points, bands at 28 k-points): 22 s on 4 vCPUs (Intel Xeon).", "Gaussian-process model of a hybrid's correction to the bands, 4 runs: 1 to 2 s each on 4 vCPUs, summing to 7 s.", "HSE06+SOC single point with band energies, 3 runs (6 atoms, 108 k-points, light settings): from 16 s to 22 s (both of those: bands at 20 k-points) on 16 vCPUs (AMD EPYC), summing to 55 s.", "HSE06+SOC single point with band energies, 5 runs (6 atoms, 108 k-points, light settings): from 37 s (bands at 23 k-points) to 2.8 min (bands at 212 k-points) on 16 vCPUs (Intel Xeon), summing to 8.4 min.", "BoltzTraP2, band interpolation and Boltzmann transport, 2 runs (6 atoms, 6 bands): 25 s (470 irreducible k-points) and 28 s (510 irreducible k-points) on 4 vCPUs (AMD EPYC).", "BoltzTraP2, band interpolation and search for valleys (6 atoms, 6 bands, 470 irreducible k-points): 9 s on 4 vCPUs (AMD EPYC).", "Together these used 2.8 vCPU-hours."]}}